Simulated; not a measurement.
{"formula": "Ba3GdRu2O9", "space_group": "P6_3/mmc", "property": "effective masses", "method": {"name": "r²SCAN without spin–orbit coupling or phonons, as the bare bands' conductivity masses, averaged over each edge's carriers at 300 K", "program": "The DFT code and BoltzTraP2 26.3.1", "known_error": "We have no test on magnets or on bands as narrow as its holes', whose masses depend strongly on the functional, and whose real carriers often hop as small polarons."}, "notes": ["A carrier's mass is the harmonic mean over directions.", "The distance to the next band is the least at one k-point, among the states within 0.1 eV of the edge.", "The masses are averaged over magnetic domains.", "Spin–orbit coupling on its heavy atoms can change the masses markedly.", "The moments are held in their order, which a real crystal may have lost at 300 K. Another order, even of nearly the same energy, can halve or double a heavy mass.", "The remaining notes are on the crystal's structure and ground state.", "r²SCAN can choose the wrong magnetic order, or give one to a crystal that really has none."], "caution": "Some of these results are doubtful; see the notes after them.", "structure": {"cell": {"a": 5.931, "c": 14.608}, "sites": [["Ba", "2b", 0, 0, 0.25], ["Ba", "4f", "1/3", "2/3", 0.1007], ["Gd", "2a", 0, 0, 0], ["Ru", "4f", "1/3", "2/3", 0.6626], ["O", "6h", 0.5111, 0.0222, 0.25], ["O", "12k", 0.1764, 0.3528, 0.5904]], "relaxed_in": "r²SCAN", "starting_structure": "a measured one from the Crystallography Open Database"}, "values": {"electron_mass_mₑ": 1.6, "electron_masses_by_direction_mₑ": {"in the ab plane": 2.1, "along c": 1.1}, "electron_density_of_states_mass_mₑ": 2.4, "effective_density_of_conduction_states_at_300_K_per_cm3": 9.6e+19, "distance_to_the_next_conduction_band_of_its_spin_eV": 0.08, "hole_mass_mₑ": 10, "hole_masses_by_direction_mₑ": {"in the ab plane": 9.3, "along c": 14}, "hole_density_of_states_mass_mₑ": 8.1, "effective_density_of_valence_states_at_300_K_per_cm3": 5.8e+20, "distance_to_the_next_valence_band_of_its_spin_eV": 0.0}, "ground_state": {"method": "r²SCAN", "program": "dft", "energy_above_hull_meV_per_atom": 0, "magnetic_order": "antiferromagnetic"}, "notes_on_the_results": {"notes": ["The gap of these bands, 0.54 eV, is well under HSE06's, 1.42, but HSE06 can overstate the gaps of such compounds, so either may be the nearer.", "The real crystal may be a metal, without these band edges.", "The magnetic cell is twice as large as the crystal's primitive cell. That folds the bands, so the next band can be the same one, brought from another wavevector.", "The remaining notes are on the crystal's structure and ground state.", "Without a U, the gap in r²SCAN of a compound with moments on an open d shell can be several times too narrow.", "The ground state leaves out spin–orbit coupling, which is strong on Ru, and can change or remove the moments, and with them the order and any gap."]}, "run_times": {"this_property": ["r²SCAN single point with band energies, 9 runs (60 atoms, 72 k-points, spin-polarised): from 66 s (bands at 2 k-points) to 5.9 min (bands at 160 k-points) on 16 vCPUs (AMD EPYC), summing to 36 min.", "BoltzTraP2, band interpolation and Boltzmann transport (60 atoms, 20 bands, 347 irreducible k-points): 8 s on 4 vCPUs (AMD EPYC).", "Together these used 9.5 vCPU-hours."]}}